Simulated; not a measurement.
{"formula": "NaPO3", "space_group": "P-1", "property": "point defect", "of": {"defect": "Sr on Na's site", "site": ["Na", "2i", 0.4215, 0.7434, 0.7017]}, "method": {"name": "HSE06 supercell at one k-point, with the atoms held where r²SCAN left them after a search in PBEsol, and corrected for its size", "program": "VASP 6.6.1, with our DFT code for the band gap and the permittivities, and pydefect 0.10.1 for the correction"}, "notes": ["This Sr has its usual valence at a charge of +1, so at −1 the last electrons may be trapped on the host's atoms beside it. Only the nearest neighbours are listed, so longer bonds may be left out.", "The remaining notes are on the crystal's structure and ground state.", "The gap in r²SCAN is typically 20 to 30% too narrow, by our tests."], "caution": "Some of these results are doubtful; see the notes after them.", "values": {"host_band_gap_eV": 7.2, "stable_charges": [1, -1], "transition_levels": [{"charges": "+1/-1", "above_valence_band_eV": 5.16, "below_conduction_band_eV": 2.04}]}, "structure": {"cell": {"a": 7.017, "b": 7.066, "c": 7.832, "alpha": 93.61, "beta": 103.12, "gamma": 90.01}, "sites": [["Na", "2i", 0.0551, 0.2516, 0.2799], ["Na", "2i", 0.256, 0.4769, 0.0148], ["Na", "2i", 0.4215, 0.7434, 0.7017], ["P", "2i", 0.0405, 0.7369, 0.3187], ["P", "2i", 0.2806, 0.9461, 0.1162], ["P", "2i", 0.3792, 0.2644, 0.6784], ["O", "2i", 0.0431, 0.5623, 0.2016], ["O", "2i", 0.1271, 0.7334, 0.5099], ["O", "2i", 0.132, 0.9133, 0.2424], ["O", "2i", 0.1772, 0.1839, 0.7105], ["O", "2i", 0.2424, 0.8062, 0.962], ["O", "2i", 0.2755, 0.1541, 0.0956], ["O", "2i", 0.3658, 0.2694, 0.4873], ["O", "2i", 0.4415, 0.4381, 0.7968], ["O", "2i", 0.4893, 0.9124, 0.247]], "relaxed_in": "r²SCAN", "starting_structure": "a calculated one from the Materials Project"}, "ground_state": {"method": "r²SCAN", "program": "our DFT code", "energy_above_hull_meV_per_atom": 0, "magnetic_order": "none"}, "notes_on_the_results": {"notes": ["Charges from +1 to −1 were calculated, in a supercell of 90 atoms whose images lie 10.0 Å apart. There, at one mean-value k-point, away from Γ, VASP relaxed 13 defect structures with PBEsol, and then, with r²SCAN, the best at each charge that the defect held. A relaxation stops, often at its first step in the second functional, once it is predicted to gain under 4 meV more in the first or 8 meV in the second, and that gain is counted. One that runs out of steps may have up to 50 meV left. The size correction (after Kumagai and Oba) uses a static permittivity of 4.6 to 5.8 by axis. Of three sites it is on the one that is lowest at a charge of +1, by 0.10 and 0.10 eV in PBEsol. Its other charges were started only there, and on another site its levels may differ.", "VASP then ran HSE06 on three of the defect's structures and on the perfect cell, with the atoms held. Those are the states that were stable in r²SCAN or might become so, and the hybrid hasn't tested any other charge. The valence-band top is the perfect cell's highest level, moved by r²SCAN's step from its k-point to the true top, and the gap of 7.2 eV is HSE06's by our DFT code.", "As the Fermi level rises through the gap, the defect's charge goes from +1 to −1. (+1/−1) lies 5.16 eV above the valence-band top and 2.04 eV below the conduction-band bottom. It takes more than one electron at once (negative U), and there the charge 0 lies 0.80 eV higher.", "Counting from the valence-band top, the study from r²SCAN's energies, in the same gap, has (+1/−1) at 5.04 eV.", "At a charge of +1, it has 6 O at 2.37 to 2.58 Å, where Na had 6 O at 2.26 to 2.64 Å. At a charge of −1, it has 6 O at 2.44 to 2.67 Å and 1 P at 2.86 Å, where Na had 6 O at 2.26 to 2.64 Å, and lies 0.5 Å off the site, and 2 O atoms have moved 1.1 to 1.3 Å off their sites.", "At a charge of −1 the extra electrons spread widely from each of the search's usual starting structures that settled in PBEsol, whose conduction band lies too low. So four distorted starting structures were relaxed again at a k-point where that band lies 0.70 eV higher. The lowest structure that kept those electrons localised was relaxed in r²SCAN at the usual k-point, and kept them there too.", "HSE06 often makes so wide a gap too narrow, by a few tenths of an eV or, in the widest, by over 2 eV, so levels may lie further from one edge or both than is given, and one just inside the true gap may be missed."], "on_the_method": {"known_error": "Twenty donors' levels were 0.13 eV from measured ones on average, but the eight deeper than 0.1 eV were 0.3 off and the worst 1.2."}}, "run_times": {"this_property": ["Our DFT code, r²SCAN single point (30 atoms, 24 k-points): 26 s on 4 vCPUs (Intel Xeon Platinum 8259CL).", "Our DFT code, HSE06 single point with band energies (30 atoms, 18 k-points, bands at 1 k-point): 1.8 min on 16 vCPUs (AMD EPYC).", "Our DFT code, r²SCAN single point with band energies (30 atoms, 48 k-points, bands at 4 k-points): 10 s on 16 vCPUs (AMD EPYC).", "Our DFT code, r²SCAN DFPT Γ-point phonons, permittivity and Born charges with their ground state (30 atoms, 24 k-points, further k-points of its own for the field's response): 53 s on 16 vCPUs (AMD EPYC).", "pydefect, finite-size charge corrections, 15 runs: 2 to 4 s each on 4 vCPUs, summing to 44 s.", "Its runs, timed or not, include those on the perfect crystal, and the semilocal search for the defect's structures."]}}